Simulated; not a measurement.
{"formula": "BaZn2Sb2", "space_group": "Pnma", "property": "Seebeck coefficient against doping and temperature", "of": {"carriers": "electrons"}, "method": {"name": "Boltzmann equation at a constant relaxation time, on r²SCAN's bands with spin–orbit coupling and without rVV10", "program": "The DFT code and BoltzTraP2 26.3.1", "known_error": "In our tests on six undoped semimetals at 300 K, it had the wrong sign in four, and missed the measured coefficients by 9 to 177 μV/K. In later tests with the DFT code on ScAs and WSi₂, whose bands overlap by over 1 eV, it had the right signs, and missed their small coefficients by up to 7 μV/K. In our tests on 18 doped crystals with gaps under 1 eV in r²SCAN, it missed 76 measured coefficients by 24 μV/K in the median, and nine in ten by under 100. Our checks add no k-points between the lines that a note describes, so a value can occasionally be off by several times what they show, above all where many bands cross near an edge, as in a supercell."}, "notes": ["Each mass is that of one parabolic band with as many electrons and the same conductivity or Seebeck coefficient. Those are of the electrons alone, and count the undoped crystal's own among them.", "The values without an axis are for grains of all orientations side by side.", "While one sign of carrier conducts, the coefficient depends on how the relaxation time changes with energy, and not on its length. The second set of values has scattering in proportion to the density of states, which in doped crystals missed measurements by more, nearly always falling short, and sometimes had the wrong sign. Among undoped semimetals it had the measured sign in CoSi, NbP, NbAs, TaAs and ScAs, but on r²SCAN's bands not in Fe₂VAl.", "Doping only moves the Fermi level in the static crystal's bands, which is crude at 10²¹ per cm³. Phonon drag and polarons are left out, and whether the crystal can be so doped or so heated isn't calculated."], "caution": "Some of these results are doubtful; see the notes after them.", "values": {"net_doping_per_cm3": [1e+18, 1e+19, 1e+20, 1e+21], "seebeck_coefficient_microvolt_per_K": {"300 K": [null, null, -71, -21], "600 K": [null, -74, -113, -41], "900 K": [-58, -68, -118, -59]}, "seebeck_coefficient_with_scattering_by_density_of_states_microvolt_per_K": {"300 K": [null, null, -34, 2], "600 K": [-60, -66, -68, 5], "900 K": [-57, -60, -71, 2]}, "seebeck_coefficient_by_axis_microvolt_per_K": {"a": {"300 K": [61, 33, null, -22], "600 K": [87, 74, null, -45], "900 K": [88, 80, null, -66]}, "b": {"300 K": [null, null, -73, -23], "600 K": [-139, -144, -123, -43], "900 K": [-139, -143, -145, -60]}, "c": {"300 K": [null, null, -76, null], "600 K": [null, null, -103, null], "900 K": [null, 24, -70, null]}}, "conductivity_over_relaxation_time_1e18_per_ohm_m_s": {"300 K": [2.2, 2.4, 9.2, 61], "600 K": [4.6, 4.8, 9.6, 60], "900 K": [7.5, 7.7, 11, 57]}, "conductivity_over_relaxation_time_by_axis_1e18_per_ohm_m_s": {"a": {"300 K": [1.7, 1.6, 2.7, 26], "600 K": [3.1, 3.0, 3.0, 24], "900 K": [4.8, 4.7, 4.3, 22]}, "b": {"300 K": [3.7, 4.6, 21, 140], "600 K": [8.1, 8.9, 22, 140], "900 K": [14, 14, 24, 130]}, "c": {"300 K": [null, null, 3.5, null], "600 K": [null, null, 4.0, null], "900 K": [null, 4.2, 4.9, null]}}, "undoped_seebeck_coefficient_microvolt_per_K": {"300 K": null, "600 K": null, "900 K": -57}, "undoped_seebeck_coefficient_with_scattering_by_density_of_states_microvolt_per_K": {"300 K": null, "600 K": -59, "900 K": -57}, "undoped_seebeck_coefficient_by_axis_microvolt_per_K": {"a": {"300 K": 64, "600 K": 88, "900 K": 89}, "b": {"300 K": null, "600 K": -138, "900 K": -139}, "c": {"300 K": null, "600 K": null, "900 K": null}}, "undoped_conductivity_over_relaxation_time_1e18_per_ohm_m_s": {"300 K": 2.2, "600 K": 4.5, "900 K": 7.5}, "undoped_conductivity_over_relaxation_time_by_axis_1e18_per_ohm_m_s": {"a": {"300 K": 1.8, "600 K": 3.1, "900 K": 4.8}, "b": {"300 K": 3.6, "600 K": 8.0, "900 K": 13}, "c": {"300 K": null, "600 K": null, "900 K": null}}, "undoped_carriers_of_each_sign_per_cm3": {"300 K": 1.3e+19, "600 K": 3.1e+19, "900 K": 5.6e+19}, "fermi_level_above_the_conduction_band_bottom_eV": {"300 K": [0.02, 0.03, 0.14, 0.52], "600 K": [0.02, 0.03, 0.13, 0.51], "900 K": [0.03, 0.03, 0.11, 0.49]}, "conductivity_mass_in_electron_masses": {"300 K": [0.27, 0.27, 0.31, 0.46], "600 K": [0.3, 0.3, 0.32, 0.47], "900 K": [0.33, 0.33, 0.34, 0.49]}, "seebeck_mass_in_electron_masses": {"300 K": [null, null, 0.53, 0.69], "600 K": [null, 0.53, 0.54, 0.68], "900 K": [0.55, 0.55, 0.56, 0.67]}, "highest_power_factor_over_relaxation_time_1e10_W_per_m_K2_s": {"300 K": null, "600 K": null, "900 K": 25}, "doping_at_that_power_factor_per_cm3": {"300 K": null, "600 K": null, "900 K": 4e+20}, "seebeck_coefficient_at_that_power_factor_microvolt_per_K": {"300 K": null, "600 K": null, "900 K": -95}, "with_a_coefficient_of_at_least_100_microvolt_per_K": {"highest_power_factor_over_relaxation_time_1e10_W_per_m_K2_s": {"300 K": null, "600 K": null, "900 K": 25}, "doping_at_that_power_factor_per_cm3": {"300 K": null, "600 K": null, "900 K": 3e+20}, "seebeck_coefficient_at_that_power_factor_microvolt_per_K": {"300 K": null, "600 K": null, "900 K": -101}}, "overlap_of_these_bands_eV": 0.02}, "structure": {"cell": {"a": 10.523, "b": 4.495, "c": 11.578}, "sites": [["Ba", "4c", 0.2452, 0.25, 0.1775], ["Zn", "4c", 0.0516, 0.25, 0.8801], ["Zn", "4c", 0.0975, 0.25, 0.4513], ["Sb", "4c", 0.3501, 0.25, 0.4628], ["Sb", "4c", 0.476, 0.25, 0.8385]], "relaxed_in": "r²SCAN+rVV10", "starting_structure": "a calculated one from the Materials Project"}, "ground_state": {"method": "r²SCAN+rVV10", "program": "dft", "energy_above_hull_meV_per_atom": 0, "magnetic_order": "none"}, "notes_on_the_results": {"notes": ["The undoped crystal's own electrons and holes change the coefficient by 10 μV/K or more up to 10¹⁹ per cm³ at 300 K, up to 10²⁰ at 600 K and up to 10²⁰ at 900 K, and the second set's often at heavier doping and lower temperature too. Those values hang on the overlap, and on giving electrons and holes the same relaxation time. r²SCAN can close a real gap. HSE06 gives these bands a gap of 0.04 eV.", "The bands have an overlap of 0.02 eV, against a gap of 0.08 eV without spin–orbit coupling. A narrow gap or an overlap can change much with the method, and these results with it.", "Within 0.3 eV of their bottom, the conduction bands have minima at a point near k = (0.14, 0, 0) (2 valleys). Here k is in the reciprocal axes of the conventional cell. Valleys with a barrier of under 15 meV between them count as one. Where two bands cross, the interpolation can make the crossing look like a valley.", "The sums count the calculated bands' states within 1.2 eV of the band edges, with BoltzTraP2's limit on the Fermi function's argument (fd._FD_XMAX) set to 60. For the second set, our script finds the mean squared velocity at each energy in bins of 0.005 meV, on up to eight randomly shifted k-meshes.", "BoltzTraP2 interpolated the bands from 756 k-points that symmetry leaves distinct, and misses further points near the edges by about 1 meV. The crystal's lattice planes lie up to 11.6 Å apart, so each k-point near a band edge was put on a line of 16 across the zone, at right angles to those planes. As a check, the sums were repeated with lines of half as many, and with a Fourier series that is smoother from one line to the next, and on a coarser mesh of the interpolated bands, each time with other random shifts. That changes the given tables of Seebeck coefficients and conductivities by 5% or less, with a coefficient's size taken as at least 86 μV/K and at most 500. Any that it changes by over 5%, or doesn't give, is null, as is an axis's coefficient wherever its conductivity is. So is any mass or power factor that rests on one, or itself changes by over 10%, or whose best doping isn't settled.", "The undoped values hang on the overlap, and the coefficient above all on the assumption that electrons and holes have the same relaxation time.", "The highest power factor is sought among the dopings of 10¹⁷ to 10²¹ per cm³ that give the coefficient the carriers' own sign, and leave the Fermi level within 0.5 eV of the overlap. At 900 K its coefficient is under 100 μV/K in size, so the carriers' own conduction of heat would leave a poor thermoelectric.", "The remaining notes are on the crystal's structure and ground state.", "Learned potentials relaxed some other structures of this formula and put them higher, and DFT didn't calculate them, so one may still be lower.", "In r²SCAN+rVV10, a gap as narrow as this crystal's is often half the real one, or less."]}, "run_times": {"this_property": ["r²SCAN single point (20 atoms, 20 k-points): 18 s on 4 vCPUs (AMD EPYC).", "r²SCAN single point (20 atoms, 192 k-points): 21 s on 16 vCPUs (AMD EPYC).", "r²SCAN single point with band energies, 3 runs (20 atoms, 84 k-points): from 15 s (bands at 4 k-points) to 38 s (bands at 102 k-points) on 16 vCPUs (AMD EPYC), summing to 69 s.", "r²SCAN+SOC single point with band energies, 4 runs (20 atoms, 96 k-points): from 66 s (bands at 24 k-points) to 2.5 min (bands at 130 k-points) on 16 vCPUs (AMD EPYC), summing to 7.8 min.", "r²SCAN+SOC single point with band energies, 3 runs (20 atoms, 96 k-points): from 3.3 min (bands at 152 k-points) to 4.6 min (bands at 153 k-points) on 16 vCPUs (Intel Xeon), summing to 11 min.", "BoltzTraP2, band interpolation and Boltzmann transport, 4 runs (20 atoms, 13 bands): from 16 s to 33 s (both of those: 756 irreducible k-points) on 4 vCPUs (AMD EPYC), summing to 88 s.", "BoltzTraP2, band interpolation and search for valleys (20 atoms, 13 bands, 304 irreducible k-points): 5 s on 4 vCPUs (AMD EPYC).", "Together these used 5.7 vCPU-hours."]}}